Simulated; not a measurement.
{"formula": "Ni2Al3", "space_group": "P-3m1", "property": "lattice thermal conductivity", "of": {"temperature_K": 600}, "method": {"name": "the phonons' Boltzmann equation with three-phonon, four-phonon and isotope scattering but none by electrons, and wave-like tunnelling between branches, on forces from r²SCAN", "program": "The DFT code, phono3py 4.13 and FourPhonon 1.3, with our own scripts for the force constants", "known_error": "In our test on six metals, against the lattice's part in published calculations that have the electrons' scattering, three came within 15% and three were about 2 to 4 times too high, and four carbides and nitrides that we checked for their high values were 4 to 9 times too high."}, "notes": ["The conductivity is a mean over directions, for the perfect lattice as it is at 0 K, whether or not that survives to this temperature.", "The force constants were fitted to the forces in 114 randomly displaced supercells, without the long-range forces of Born charges, which need a gap.", "In r²SCAN the crystal has no gap, or one of under 0.1 eV. Heat that electrons carry, which is most of a good metal's, is left out, and so is their scattering of phonons. In our test, InAs, InSb and black phosphorus, whose calculated gaps are under 0.1 eV, came within 13% of their measured conductivities. Cu, TiC and θ-TaN came within 15% of the lattice's part in published calculations that have that scattering, but W was 4 times as high. Al was about 2 to 3.5 times as high as published even without it.", "The strongest bonds set the cubic forces' share, which says little of a loosely held atom.", "The carriers' medians are weighted by the heat that each mode carries, and that of the free path needn't be the product of the other two. These medians follow whichever modes still carry the heat, so more scattering can raise them.", "Branches are counted from the lowest at each wavevector.", "The phonons' mesh has 2,475 wavevectors, and a listed mode's share of the heat is that of all its equivalent wavevectors together. The modes nearest Γ also stand for the longer waves that the mesh misses, so their shares, and those of the lowest frequencies, depend on the mesh.", "Tunnelling between branches is in the conductivity, and is left out of the shares of the heat and of the medians. Tunnelling isn't calculated again for any figure in grains, with one isotope or without four-phonon scattering.", "The grains' walls are taken to scatter every phonon.", "The heat capacity and the diffusivity too are the vibrations' alone.", "The supercells' electrons are smeared by 0.2 eV, which weakens any anomaly that comes from the Fermi surface.", "Wavevectors q are in the reciprocal axes of the conventional cell."], "structure": {"cell": {"a": 4.007, "c": 4.861}, "sites": [["Ni", "2d", "1/3", "2/3", 0.1463], ["Al", "1a", 0, 0, 0], ["Al", "2d", "1/3", "2/3", 0.6483]], "relaxed_in": "r²SCAN", "starting_structure": "a calculated one from the Materials Project"}, "values": {"conductivity_W_per_m_K": 6.4, "conductivity_by_axis_W_per_m_K": {"a": 6.6, "b": 6.6, "c": 6.1}, "isotopically_pure_conductivity_W_per_m_K": 6.5, "conductivity_in_100_nm_grains_W_per_m_K": 4.7, "lattice_thermal_diffusivity_mm2_per_s": 2.2, "isochoric_heat_capacity_MJ_per_m3_K": 2.96, "heat_carriers": {"median_free_path_nm": 22, "median_speed_km_per_s": 4.1, "median_lifetime_ps": 4.6, "percent_of_heat_capacity_that_carries_half_the_heat": 1.1}, "frequency_below_which_heat_is_carried_cm-1": {"50%": 101, "90%": 200}, "percent_of_heat_by_frequency_cm-1": {"0 to 50": 22, "50 to 75": 12, "75 to 100": 15, "100 to 125": 15, "125 to 150": 13, "150 to 175": 7, "175 to 200": 6, "200 to 225": 4, "225 to 250": 2, "over 250": 4}, "percent_of_heat_by_branch": {"1": 26, "2": 26, "3": 32, "4": 4, "5": 4, "6": 1, "7 to 15": 6}, "modes_that_carry_the_most_heat": [{"branch": 3, "at": "q = (1/15, 0, 0)", "equivalent_wavevectors": 6, "frequency_cm-1": 47, "speed_km_per_s": 7.2, "lifetime_ps": 21, "percent_of_heat": 4.7}, {"branch": 2, "at": "q = (1/15, 0, 0)", "equivalent_wavevectors": 6, "frequency_cm-1": 28, "speed_km_per_s": 4.4, "lifetime_ps": 47, "percent_of_heat": 3.9}, {"branch": 3, "at": "q = (1/15, 0, 1/11)", "equivalent_wavevectors": 6, "frequency_cm-1": 66, "speed_km_per_s": 7.2, "lifetime_ps": 12, "percent_of_heat": 2.4}, {"branch": 1, "at": "q = (1/15, 0, 0)", "equivalent_wavevectors": 6, "frequency_cm-1": 27, "speed_km_per_s": 4.2, "lifetime_ps": 31, "percent_of_heat": 2.4}, {"branch": 3, "at": "q = (0, 1/15, 1/11)", "equivalent_wavevectors": 6, "frequency_cm-1": 66, "speed_km_per_s": 7.2, "lifetime_ps": 10, "percent_of_heat": 2.0}, {"branch": 3, "at": "q = (0, 0, 1/11)", "equivalent_wavevectors": 2, "frequency_cm-1": 49, "speed_km_per_s": 7.7, "lifetime_ps": 19, "percent_of_heat": 1.7}, {"branch": 1, "at": "q = (0, 1/15, 1/11)", "equivalent_wavevectors": 6, "frequency_cm-1": 39, "speed_km_per_s": 4.3, "lifetime_ps": 25, "percent_of_heat": 1.7}, {"branch": 1, "at": "q = (0, 0, 1/11)", "equivalent_wavevectors": 2, "frequency_cm-1": 28, "speed_km_per_s": 4.5, "lifetime_ps": 53, "percent_of_heat": 1.6}], "heat_capacity_weighted_anharmonic_linewidth_percent_of_frequency": 2.2, "cubic_forces_at_classical_thermal_displacements_percent_of_harmonic": 22, "four_phonon_percent_of_heat_carrying_phonons_scattering": 7, "tunnelling_percent_of_conductivity": 3}, "ground_state": {"method": "r²SCAN", "program": "dft", "energy_above_hull_meV_per_atom": 0, "magnetic_order": "none"}, "notes_on_the_results": {"notes": ["The conductivity would be 8% higher without four-phonon scattering, and 1% lower in the relaxation-time approximation.", "Our own correction for the longest sound waves, which phono3py's mesh samples poorly, gives 11% of the conductivity.", "A separate calculation of its harmonic spectrum, by frozen waves, found no imaginary mode at its own wavevectors."]}, "run_times": {"this_property": ["Drawing of randomly displaced supercells: 1 s on 4 vCPUs (Intel Xeon).", "r²SCAN single point, 94 runs: from 10 s (20 atoms, 72 k-points) to 68 s (30 atoms, 80 k-points) on 16 vCPUs, summing to 30 min.", "r²SCAN single point, 24 runs (20 atoms): from 21 s to 75 s (both of those: 48 k-points) on 4 vCPUs, summing to 16 min.", "phono3py and FourPhonon, phonon Boltzmann transport with three-phonon scattering and randomly sampled four-phonon processes, after a fit of force constants to given forces (5 atoms, 2,475 three-phonon q-points): 2.8 min on 16 vCPUs (Intel Xeon).", "Together these used 9.8 vCPU-hours."]}}